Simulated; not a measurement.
{"formula": "C12H10Br2O3", "space_group": "P-1", "property": "spin–orbit splittings at the band edges", "method": {"name": "r²SCAN with spin–orbit coupling", "program": "dft", "known_error": "In our tests on 11 semiconductors with no atom heavier than tellurium, r²SCAN's split-off energies were typically 5% under the measured ones (in Carrier and Wei, arXiv:cond-mat/0403409), while its gaps are usually too narrow, and its spin splittings have had only one test against measurement (Sakano et al., arXiv:1205.3005)."}, "notes": ["The bands, and so the gap, were made self-consistent with spin–orbit coupling, with no atom moved.", "The crystal has an inversion, which with time reversal keeps every level twofold, so no band's spins are split.", "Coordinates of k are in the reciprocal axes of the conventional cell.", "The remaining notes are on the crystal's structure and ground state.", "In a crystal of molecules, the gap in r²SCAN+rVV10 was typically 35 to 45% narrower than by G₀W₀ in our tests."], "structure": {"cell": {"a": 6.144, "b": 8.031, "c": 11.532, "alpha": 91.06, "beta": 96.02, "gamma": 89.34}, "sites": [["C", "2i", 0.0648, 0.163, 0.3041], ["C", "2i", 0.1168, 0.8157, 0.8965], ["C", "2i", 0.1095, 0.2077, 0.1783], ["C", "2i", 0.1335, 0.3115, 0.3774], ["C", "2i", 0.1857, 0.8694, 0.7128], ["C", "2i", 0.1882, 0.3864, 0.1876], ["C", "2i", 0.1895, 0.2523, 0.8396], ["C", "2i", 0.2007, 0.9674, 0.8321], ["C", "2i", 0.2001, 0.4342, 0.3126], ["C", "2i", 0.2669, 0.6812, 0.8576], ["C", "2i", 0.305, 0.7119, 0.7478], ["C", "2i", 0.404, 0.193, 0.9026], ["H", "2i", 0.1073, 0.8333, 0.9897], ["H", "2i", 0.127, 0.3169, 0.471], ["H", "2i", 0.106, 0.3468, 0.8878], ["H", "2i", 0.1496, 0.0492, 0.3348], ["H", "2i", 0.2072, 0.2942, 0.7513], ["H", "2i", 0.236, 0.1267, 0.1469], ["H", "2i", 0.3235, 0.5758, 0.9099], ["H", "2i", 0.3917, 0.6354, 0.6894], ["H", "2i", 0.4043, 0.2024, 0.9973], ["H", "2i", 0.4529, 0.7453, 0.1242], ["O", "2i", 0.0596, 0.1043, 0.8346], ["O", "2i", 0.2314, 0.4735, 0.1082], ["O", "2i", 0.4128, 0.0203, 0.8679], ["Br", "2i", 0.3007, 0.9872, 0.5878], ["Br", "2i", 0.3011, 0.644, 0.3675]], "relaxed_in": "r²SCAN+rVV10", "starting_structure": "a measured one from the Crystallography Open Database"}, "values": {"r²SCAN_gap_without_the_coupling_eV": 3.08, "r²SCAN_gap_with_the_coupling_eV": 3.08, "valence_top_at": "near k = (0.37, −0.42, 0)", "conduction_bottom_at": "near k = (0.29, −0.08, 0)", "valence_spin_splitting_meV": 0, "valence_spin_splitting_coefficient_α_eV_Å": 0, "conduction_spin_splitting_meV": 0, "conduction_spin_splitting_coefficient_α_eV_Å": 0}, "ground_state": {"method": "r²SCAN+rVV10", "program": "dft", "energy_above_hull_meV_per_atom": 318, "magnetic_order": "none"}, "notes_on_the_results": {"notes": ["Without the coupling, neither edge is a threefold level that lies clear of the other bands, so no split-off energy is given.", "The remaining notes are on the crystal's structure and ground state.", "Its volume ends 6% smaller than in the measured structure from which it began. The calculation leaves out thermal and zero-point expansion."]}, "run_times": {"this_property": ["r²SCAN single point, 2 runs (54 atoms): 7 s (16 k-points) and 11 s (72 k-points) on 16 vCPUs.", "r²SCAN single point with band energies, 2 runs (54 atoms, 16 k-points): 26 s (bands at 82 k-points) and 26 s (bands at 53 k-points) on 16 vCPUs (Intel Xeon).", "r²SCAN+SOC single point with band energies (54 atoms, 16 k-points, with a search for the band edges over many further k-points): 38 s on 16 vCPUs (Intel Xeon).", "Together these used 29 vCPU-minutes."]}}